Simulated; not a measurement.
{"formula": "Li2AlO(BO3)", "space_group": "P2_1/c", "property": "Seebeck coefficient against doping and temperature", "of": {"carriers": "holes"}, "method": {"name": "Boltzmann equation at a constant relaxation time, on HSE06's bands with spin–orbit coupling, as our own script fitted them to its levels and r²SCAN's", "program": "The DFT code and BoltzTraP2 26.3.1", "known_error": "In our only tests with gaps over 1 eV in r²SCAN, on three oxides and TiCoSb, whose gaps reach 2.2 eV, it fell short of all 14 measured coefficients, typically by a third. Our checks add no k-points between the lines that a note describes, so a value can occasionally be off by several times what they show, above all where many bands cross near an edge, as in a supercell."}, "notes": ["Each mass is that of one parabolic band with as many holes and the same conductivity or Seebeck coefficient.", "While one sign of carrier conducts, the coefficient depends on how the relaxation time changes with energy, and not on its length. The second set of values has scattering in proportion to the density of states, which in doped crystals missed measurements by more, nearly always falling short, and sometimes had the wrong sign.", "Doping only moves the Fermi level in the static crystal's bands, which is crude at 10²¹ per cm³. Phonon drag and polarons are left out, and whether the crystal can be so doped or so heated isn't calculated.", "The remaining notes are on the crystal's structure and ground state.", "The gap in r²SCAN is typically 20 to 30% too narrow, by our tests."], "caution": "Some of these results are doubtful; see the notes after them.", "structure": {"cell": {"a": 6.282, "b": 5.049, "c": 10.27, "beta": 95.79}, "sites": [["Li", "4e", 0.1061, 0.1368, 0.2882], ["Li", "4e", 0.2257, 0.1714, 0.5721], ["Al", "4e", 0.4988, 0.6489, 0.658], ["B", "4e", 0.2013, 0.6773, 0.4409], ["O", "4e", 0.0505, 0.7022, 0.8598], ["O", "4e", 0.2642, 0.087, 0.9206], ["O", "4e", 0.3026, 0.6942, 0.0495], ["O", "4e", 0.3992, 0.1441, 0.2157]], "relaxed_in": "r²SCAN", "starting_structure": "a measured one from the Crystallography Open Database"}, "values": {"net_doping_per_cm3": [1e+18, 1e+19, 1e+20, 1e+21], "seebeck_coefficient_microvolt_per_K": {"300 K": [786, 587, 388, 188], "600 K": [819, 621, 422, 221], "900 K": [840, 642, 443, 243]}, "seebeck_coefficient_with_scattering_by_density_of_states_microvolt_per_K": {"300 K": [775, 577, 379, 182], "600 K": [818, 620, 421, 221], "900 K": [843, 644, 446, 246]}, "seebeck_coefficient_by_axis_microvolt_per_K": {"best conducting": {"300 K": [787, 588, 390, 189], "600 K": [819, 621, 422, 221], "900 K": [840, 642, 444, 243]}, "second": {"300 K": [783, 584, 386, 186], "600 K": [816, 618, 419, 218], "900 K": [836, 638, 439, 238]}, "third": {"300 K": [836, 638, 439, 236], "600 K": [884, 685, 487, 287], "900 K": [903, 705, 506, 306]}}, "conductivity_over_relaxation_time_1e18_per_ohm_m_s": {"300 K": [0.004, 0.04, 0.39, 3.7], "600 K": [0.0025, 0.025, 0.25, 2.3], "900 K": [0.0018, 0.018, 0.17, 1.6]}, "conductivity_over_relaxation_time_by_axis_1e18_per_ohm_m_s": {"best conducting": {"300 K": [0.0062, 0.062, 0.62, 5.8], "600 K": [0.004, 0.04, 0.39, 3.7], "900 K": [0.0028, 0.028, 0.28, 2.6]}, "second": {"300 K": [0.0055, 0.055, 0.54, 5.0], "600 K": [0.0034, 0.034, 0.34, 3.1], "900 K": [0.0023, 0.023, 0.23, 2.2]}, "third": {"300 K": [0.00016, 0.0016, 0.016, 0.17], "600 K": [0.00016, 0.0016, 0.016, 0.16], "900 K": [0.00015, 0.0015, 0.015, 0.15]}}, "fermi_level_below_the_valence_band_top_eV": {"300 K": [-0.19, -0.13, -0.07, -0.01], "600 K": [-0.42, -0.3, -0.19, -0.06], "900 K": [-0.67, -0.49, -0.31, -0.13]}, "conductivity_mass_in_electron_masses": {"300 K": [7.1, 7.1, 7.2, 7.7], "600 K": [11, 11, 11, 12], "900 K": [16, 16, 16, 17]}, "seebeck_mass_in_electron_masses": {"300 K": [9.6, 9.6, 9.5, 8.7], "600 K": [6.2, 6.2, 6.2, 5.7], "900 K": [4.9, 4.9, 4.9, 4.6]}, "highest_power_factor_over_relaxation_time_1e10_W_per_m_K2_s": {"300 K": 13, "600 K": 11, "900 K": 9.7}, "doping_at_that_power_factor_per_cm3": {"300 K": 1e+21, "600 K": 1e+21, "900 K": 1e+21}, "seebeck_coefficient_at_that_power_factor_microvolt_per_K": {"300 K": 192, "600 K": 221, "900 K": 243}, "gap_of_these_bands_eV": 6.84}, "ground_state": {"method": "r²SCAN", "program": "dft", "energy_above_hull_meV_per_atom": 13, "magnetic_order": "none"}, "notes_on_the_results": {"notes": ["The holes are so heavy that they may hop rather than move in bands, which the calculation assumes.", "The bands are r²SCAN's, corrected by a fit to HSE06's own levels at 36 k-points. Near the edges the fit misses a point that is left out of it by about 2 meV, on average.", "The bands have a gap of 6.84 eV, against a gap of 5.67 eV in r²SCAN with spin–orbit coupling.", "Within 0.3 eV of their top, the valence bands have maxima at the zone-boundary point k = (0.5, 0.5, 0) (one valley, shared by 2 bands), at the zone-boundary point k = (0, 0, 0.5) (one valley, 0.03 eV lower), at Γ (one valley, 0.10 eV lower), at Γ (one valley, 0.18 eV lower) and further off at other points. Here k is in the reciprocal axes of the conventional cell. Valleys with a barrier of under 15 meV between them count as one. Where two bands cross, the interpolation can make the crossing look like a valley.", "The sums count the calculated bands' states within 1.2 eV of the band edges, with BoltzTraP2's limit on the Fermi function's argument (fd._FD_XMAX) set to 60. For the second set, our script finds the mean squared velocity at each energy in bins of 0.005 meV, on up to eight randomly shifted k-meshes.", "BoltzTraP2 interpolated the bands from 476 k-points that symmetry leaves distinct, and misses further points near the edges by about 1 meV. The crystal's lattice planes lie up to 10.2 Å apart, so each k-point near a band edge was put on a line of 12 across the zone, at right angles to those planes. As a check, the sums were repeated with lines of half as many, and with a Fourier series that is smoother from one line to the next, each time with other random shifts. That changes the given tables of Seebeck coefficients and conductivities by 2% or less, with a coefficient's size taken as at least 86 μV/K and at most 500.", "The values without an axis are for grains of all orientations side by side. In so low a symmetry the axes are the conductivity's principal ones, which are found anew at each doping and temperature. It can conduct under 5% as well along the third as it does at best, so the coefficient there is of little use.", "The highest power factor is sought among the dopings of 10¹⁷ to 10²¹ per cm³ that give the coefficient the carriers' own sign, and leave the Fermi level within 0.5 eV of the gap. At 600 and 900 K it is still rising at one of those limits."]}, "run_times": {"this_property": ["r²SCAN+SOC single point with band energies, 7 runs (32 atoms, 32 k-points): from 13 s (bands at 5 k-points) to 43 s (bands at 67 k-points) on 16 vCPUs (AMD EPYC), summing to 2.8 min.", "Gaussian-process model of a hybrid's correction to the bands, 3 runs: 1 to 2 s each on 4 vCPUs (Intel Xeon), summing to 5 s.", "HSE06+SOC single point with band energies, 2 runs (32 atoms, 12 k-points, light settings): 2.2 min (bands at 12 k-points) and 3.5 min (bands at 18 k-points) on 16 vCPUs.", "r²SCAN+SOC single point with band energies, 3 runs (32 atoms, 32 k-points, bands at 95 k-points): 50 to 82 s each on 16 vCPUs (Intel Xeon), summing to 3.0 min.", "BoltzTraP2, band interpolation and Boltzmann transport, 3 runs (32 atoms, 18 bands): from 22 s (308 irreducible k-points) to 23 s (476 irreducible k-points) on 4 vCPUs (AMD EPYC), summing to 68 s.", "BoltzTraP2, band interpolation and search for valleys (32 atoms, 18 bands, 197 irreducible k-points): 3 s on 4 vCPUs (AMD EPYC).", "Together these used 3.2 vCPU-hours."]}}